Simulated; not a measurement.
{"formula": "CaMn2Si2", "space_group": "I4/mmm", "property": "altermagnetism and spin splitting", "method": {"name": "r²SCAN", "program": "dft", "known_error": "Its classing of a given order agreed with a second analysis for all 137 antiferromagnets in our tests, so it is as sure as the calculated order and structure."}, "notes": ["These values belong to the calculated collinear order, which may well not be the real one, and another order would have others.", "In the calculated order, spins are opposed in all of the Mn–Mn pairs at 2.90 Å and in none at 4.10 Å. The real crystal's pattern can be another.", "The remaining notes are on the crystal's structure and ground state.", "r²SCAN can give a metal moments that are too large, or that the real one lacks, and can choose the wrong order.", "r²SCAN's large moments on Mn made several metals' volumes over 5% too large in our tests."], "values": {"is_altermagnet": false, "largest_spin_moment_within_a_sphere_μB": 3.47}, "structure": {"cell": {"a": 4.104, "c": 10.438}, "sites": [["Ca", "2a", 0, 0, 0], ["Mn", "4d", 0, 0.5, 0.25], ["Si", "4e", 0, 0, 0.384]], "relaxed_in": "r²SCAN", "starting_structure": "a calculated one from the Open Quantum Materials Database"}, "ground_state": {"method": "r²SCAN", "program": "dft", "energy_above_hull_meV_per_atom": 0, "magnetic_order": "antiferromagnetic"}, "notes_on_the_results": {"notes": ["It isn't an altermagnet, since an inversion takes one spin's atoms to the other's, which makes the two spins' bands the same at every k-point. None of the orders that were searched is one."]}}